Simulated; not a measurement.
{"material": "amorphous As₃₂Ge₂₂Se₃₀Te₁₆", "family": "infrared chalcogenide glasses", "design": {"base": "As", "second": "Te", "second_percent": 16, "third": "Se", "third_percent": 30, "fourth": "Ge", "fourth_percent": 22}, "nominal_atomic_percent": {"As": 32.0, "Ge": 22.0, "Se": 30.0, "Te": 16.0}, "method": "One cell of this glass, which learned potentials quenched from the melt and DFT then relaxed. One cell's values scatter about the glass's. The melts were cooled under a load, which was chosen to bring six trial glasses near their measured densities. So fast a quench leaves more disorder than a real glass has, and the composition may really crystallise or unmix. VASP then calculated the cells in r²SCAN+rVV10 at one k-point, without spin. A cell counts as relaxed if no force is over 0.15 eV/Å. A learned potential proposes how the ions follow a strain or a field, and directions in which it slides are pinned. That can leave one cell's modulus a fifth too high. The moduli are Voigt's averages, an upper bound. Neighbours are counted within 0.4 Å of the sum of their covalent radii but not across four-membered rings, and their means are over the atoms. The mean bond length averages each kind of bond's median. The formation energy is from the elements' crystals and molecules, whose runs had their own cutoff and k-meshes, with no correction. The electrons' responses are plain r²SCAN's. The spectrum is of independent electrons on a finer mesh, with the empty bands raised by HSE06's shift. Tauc's line is fitted where α is 100,000 to 400,000 per cm. The index is at 1550 nm, from that spectrum alone. The index leaves out the defects' absorption, below the Tauc gap or under 0.25 eV in r²SCAN. A nearly gapless cell's index can be a fifth from the others'.", "check_against_measurements": {"summary": "Against measurements on chalcogenide films and glasses, this method's mean error, and its root-mean-square error in a change, were: density 3% low and 4% (32 cases, and 1 with no value); Young's modulus 14% low and 20% (32 cases); index 7% high and 11% (18 cases); dielectric constant κ 4% high and 24% (8 cases, and 2 with no value); Tauc gap 22% low and 29% (27 cases). Over amorphous materials of all sorts, they were 1% high and 2% for 50 bond lengths, and 1% high and 13% for 53 coordination numbers. Between like materials the Tauc gap did no better than predicting no change. There were too few cases to judge dielectric constant κ. No formation energy or thermal conductivity was compared.", "properties": {"density": {"bar": "met", "least_change_taken_as_resolved": "10%"}, "Young's modulus": {"bar": "missed, with an error in a change of 20%, against a bar of 13% and 44% for predicting no change", "least_change_taken_as_resolved": "22%"}, "refractive index": {"bar": "missed, with an error in a change of 11%, against a bar of 3.5% and 22% for predicting no change", "least_change_taken_as_resolved": "13%"}, "mean bond length": {"bar": "missed, with an error in a change of 2.7% among films, against a bar of 2% and 22% for predicting no change", "least_change_taken_as_resolved": "4%"}, "mean coordination number": {"bar": "missed, with an error in a change of 13% (15% among films), against a bar of 10% and 69% for predicting no change", "least_change_taken_as_resolved": "17%"}}, "failed": {"Tauc gap, between like materials": "an error in a change of 29%, against a bar of 9% and 24% for predicting no change"}}, "atoms_in_the_cell": {"As": 32, "Ge": 22, "Se": 30, "Te": 16}, "density_g_per_cm3": 4.612, "mean_coordination": 2.8, "mean_bond_length_angstrom": 2.494, "formation_energy_ev_per_atom": -0.016, "static_dielectric_constant": 13.446, "refractive_index": 3.265, "tauc_gap_ev": 1.125, "electronic_dielectric_constant": 9.803, "hse06_gap_between_levels_at_gamma_ev": 0.945, "failures": ["It gave no elastic constants. They came out unstable, which this method's noise can cause."], "structure_from_the_learned_potential": {"cubic_cell_side_angstrom": 14.284, "positions_angstrom": {"As": [[3.0, 2.522, 3.38], [10.202, 7.315, 12.833], [9.554, 9.692, 12.666], [9.581, 11.26, 3.433], [7.225, 13.36, 4.996], [11.505, 12.804, 3.6], [11.12, 13.723, 5.92], [4.98, 0.148, 7.898], [7.409, 0.364, 8.36], [4.922, 1.927, 11.819], [4.847, 13.312, 5.691], [0.022, 9.024, 13.168], [7.748, 2.75, 8.927], [13.242, 0.751, 5.782], [2.304, 7.938, 9.824], [6.158, 3.724, 10.592], [4.03, 5.575, 7.266], [12.029, 11.615, 6.896], [3.134, 14.194, 14.019], [13.008, 11.17, 4.671], [6.7, 13.493, 10.41], [10.153, 12.295, 9.474], [8.619, 11.247, 7.767], [10.491, 9.366, 2.094], [6.244, 11.063, 13.372], [6.299, 2.59, 0.68], [14.047, 12.307, 8.256], [9.319, 2.345, 10.822], [10.93, 8.237, 4.251], [9.737, 2.941, 0.841], [8.368, 4.927, 4.056], [2.545, 3.482, 7.365]], "Ge": [[4.367, 5.189, 9.706], [10.356, 4.14, 2.93], [8.634, 7.369, 3.959], [13.134, 6.395, 6.655], [4.73, 1.243, 4.585], [0.08, 7.538, 0.877], [2.861, 11.88, 13.264], [9.469, 4.977, 6.264], [13.822, 12.633, 13.819], [3.438, 6.39, 2.249], [12.501, 7.801, 11.984], [6.535, 12.527, 2.8], [1.043, 13.992, 1.067], [11.777, 6.181, 3.165], [0.714, 7.752, 4.421], [4.889, 9.843, 0.899], [0.243, 13.038, 4.969], [12.951, 1.614, 13.517], [8.32, 4.413, 11.71], [10.291, 9.952, 10.27], [12.337, 0.92, 10.135], [1.007, 5.782, 10.022]], "Se": [[12.449, 8.969, 9.897], [4.438, 10.97, 11.779], [1.595, 12.115, 6.727], [3.074, 7.556, 4.34], [9.166, 6.454, 10.798], [6.914, 1.245, 12.984], [12.859, 10.536, 0.058], [1.852, 13.323, 3.235], [10.856, 6.753, 7.121], [8.332, 8.31, 1.792], [13.994, 0.482, 8.095], [14.239, 4.811, 8.036], [1.443, 5.592, 1.26], [8.777, 12.842, 11.377], [14.206, 1.811, 11.544], [14.261, 1.838, 1.21], [14.122, 8.55, 6.494], [2.549, 10.348, 0.755], [13.791, 5.548, 4.397], [11.393, 3.418, 13.456], [8.82, 9.017, 8.656], [11.794, 13.822, 13.523], [2.505, 3.975, 10.582], [7.238, 9.14, 12.344], [1.588, 3.146, 5.171], [10.82, 2.098, 3.971], [12.298, 6.371, 0.886], [2.955, 7.671, 7.545], [14.192, 9.094, 2.696], [4.287, 7.22, 10.928]], "Te": [[4.925, 0.13, 1.721], [8.633, 12.486, 1.315], [7.32, 1.563, 4.105], [10.722, 2.747, 6.723], [7.388, 5.862, 7.514], [5.094, 7.295, 0.475], [11.343, 3.45, 9.556], [8.021, 4.813, 0.024], [5.02, 2.659, 6.887], [0.88, 12.237, 11.648], [5.324, 10.339, 3.419], [4.873, 4.385, 3.137], [4.159, 3.522, 13.78], [6.823, 8.047, 5.717], [13.669, 5.485, 11.97], [6.172, 11.517, 8.762]]}}, "structure_relaxed_by_dft": {"cubic_cell_side_angstrom": 14.465, "positions_angstrom": {"As": [[3.01, 2.473, 3.602], [10.29, 7.551, 12.863], [9.693, 9.923, 12.65], [9.89, 11.236, 3.634], [7.495, 13.637, 5.3], [11.852, 12.749, 3.694], [11.367, 13.795, 5.963], [5.116, 0.298, 8.078], [7.55, 0.484, 8.474], [5.177, 2.008, 11.964], [5.066, 13.592, 5.875], [14.338, 9.218, 13.282], [7.878, 2.917, 9.032], [13.358, 0.8, 5.827], [2.24, 7.897, 10.29], [6.325, 3.849, 10.75], [3.962, 5.724, 7.593], [12.392, 11.777, 7.008], [2.878, 0.177, 14.157], [13.475, 11.252, 4.868], [6.88, 13.794, 10.547], [10.214, 12.448, 9.419], [8.554, 11.426, 7.771], [10.731, 9.394, 2.138], [6.501, 11.278, 13.823], [6.122, 2.388, 0.839], [14.325, 12.657, 8.408], [9.45, 2.511, 10.94], [11.194, 8.088, 4.217], [9.674, 2.902, 0.825], [8.418, 4.958, 4.085], [2.52, 3.585, 7.649]], "Ge": [[4.429, 5.296, 10.025], [10.373, 4.102, 2.92], [8.809, 7.384, 3.959], [13.23, 5.556, 6.397], [4.929, 1.354, 4.765], [14.345, 7.65, 0.703], [2.976, 12.248, 13.626], [9.511, 5.051, 6.324], [13.971, 12.795, 14.02], [3.361, 6.471, 2.052], [12.606, 8.006, 12.0], [6.615, 12.818, 3.117], [0.929, 14.238, 1.111], [11.932, 6.06, 2.951], [0.526, 7.387, 4.166], [5.115, 10.014, 1.152], [0.34, 13.285, 5.063], [13.009, 1.616, 13.709], [8.462, 4.578, 11.896], [10.334, 10.09, 10.212], [12.399, 1.056, 10.272], [1.046, 5.681, 10.367]], "Se": [[12.519, 9.133, 9.899], [4.69, 11.462, 12.219], [1.713, 12.572, 6.927], [2.903, 7.449, 4.162], [9.147, 6.625, 10.881], [7.032, 1.252, 13.233], [12.911, 10.722, 0.028], [1.879, 13.606, 3.252], [11.074, 6.679, 6.996], [8.524, 8.455, 1.84], [14.072, 0.623, 8.195], [0.056, 4.704, 8.448], [1.64, 6.023, 0.462], [8.955, 13.029, 11.405], [14.262, 1.952, 11.732], [14.24, 1.848, 1.268], [14.199, 7.863, 6.288], [2.784, 10.618, 0.911], [14.099, 5.25, 3.528], [11.441, 3.386, 13.702], [8.927, 9.165, 8.521], [11.944, 13.971, 13.632], [2.648, 3.961, 10.942], [7.347, 9.379, 12.574], [1.657, 3.364, 5.38], [10.941, 2.079, 4.017], [12.237, 6.534, 0.65], [2.808, 7.779, 7.972], [14.33, 9.051, 2.61], [4.313, 7.297, 11.296]], "Te": [[4.801, 0.112, 1.583], [8.828, 12.542, 1.665], [7.466, 1.572, 4.127], [10.69, 2.727, 6.74], [7.384, 5.885, 7.527], [5.415, 7.433, 0.777], [11.442, 3.549, 9.555], [8.265, 4.954, 0.012], [5.106, 2.794, 7.029], [0.99, 12.36, 11.932], [5.622, 10.408, 3.706], [4.761, 4.372, 2.915], [4.269, 3.569, 13.905], [6.879, 8.108, 5.618], [13.665, 5.611, 12.153], [6.229, 11.785, 8.982]]}}, "run_times": ["melt and quench on a learned NEP in LAMMPS, and an anneal on PET-MAD-S 1.6, 6 runs (100 atoms): 700 to 2,111 s each on 4 vCPUs (AMD EPYC, Intel Xeon).", "r²SCAN+rVV10 relaxation in VASP, 6 runs (100 atoms): 373 to 1,325 s each on 16 vCPUs (AMD EPYC, Intel Xeon).", "r²SCAN response to a field in VASP, 4 runs (100 atoms): 2,409 to 3,172 s each on 16 vCPUs (AMD EPYC).", "r²SCAN+rVV10 force constants in VASP, 4 runs (100 atoms): 401 to 738 s each on 16 vCPUs (AMD EPYC, Intel Xeon).", "r²SCAN+rVV10 elastic constants in VASP, 5 runs (100 atoms): 657 to 1,302 s each on 16 vCPUs (AMD EPYC, Intel Xeon).", "HSE06 levels in VASP, 4 runs (100 atoms): 167 to 545 s each on 16 vCPUs (AMD EPYC, Intel Xeon).", "r²SCAN optical spectrum in VASP, 4 runs (100 atoms): 524 to 1,512 s each on 16 vCPUs (AMD EPYC).", "r²SCAN+rVV10 elastic constants in VASP, with no result: 1,259 s on 16 vCPUs (AMD EPYC)."]}